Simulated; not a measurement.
{"formula": "RhPd3", "space_group": "Pm-3m", "property": "relaxed structure and formation energy", "method": {"name": "r²SCAN", "program": "dft", "known_error": "On alloys and other crystals with few anions or none in our tests, it missed measured formation enthalpies by 0.05 eV per atom and volumes by 1.5% on average. Its competing phases and elements may have used any of our builds. Put on one zero, their energies agreed within 0.13 meV per atom in nine of ten, but about one magnetic run in fifty ended in another state."}, "notes": ["A learned potential took the relaxation's first steps, and DFT finished it. No distortion of lower symmetry was looked for, except any that an order of spins or orbitals brings, so the crystal may be unstable against one.", "The hull is built from a list of measured and predicted phases of these elements, in the same method. Most of those were relaxed by a learned potential and then loosely by DFT, which in a few left the potential's cell as it was.", "In our tests the cohesive energies of 22 transition metals missed by 0.4 eV per atom on average, and a compound carries its elements' errors in proportion.", "The states at the Fermi level are averaged over about 0.1 eV.", "The formation energy is relative to fcc Rh and fcc Pd (ferromagnetic in r²SCAN, unlike the real metal; the moments lower that metal by about 10 meV per Pd atom).", "The calculation leaves out spin–orbit coupling, which is strong on Rh, and can change or remove the moments, and with them the order and any gap.", "r²SCAN can give a metal moments that are too large, or that the real one lacks, and can choose the wrong order."], "structure": {"cell": {"a": 3.894}, "sites": [["Rh", "1a", 0, 0, 0], ["Pd", "3c", 0, 0.5, 0.5]], "relaxed_in": "r²SCAN", "before_relaxation": {"source": "a calculated one from the Alexandria database", "space_group": "Pm-3m", "cell": {"a": 3.917}, "sites": [["Rh", "1a", 0, 0, 0], ["Pd", "3c", 0, 0.5, 0.5]]}}, "values": {"formation_energy_eV_per_atom": 0.083, "energy_above_hull_meV_per_atom": 83, "cohesive_energy_eV_per_atom": 4.35, "band_gap_eV": 0.0, "states_at_fermi_level_per_eV_per_atom": 1.34, "unenhanced_sommerfeld_coefficient_mJ_per_K2_per_mol_of_atoms": 3.15, "density_g_per_cm3": 11.87, "volume_Å3_per_atom": 14.77, "magnetic_order": "ferromagnetic", "kind_of_order_is_decided_in_this_method": true, "net_moment_μB_per_formula_unit": 2.5, "dimensions_of_bonding": 3, "is_polar": false, "nearest_neighbours_Å": {"Rh–Pd": 2.75}, "neighbours": {"Rh": "12 Pd at 2.75 Å [cuboctahedron]", "Pd": "4 Rh at 2.75 Å and 8 Pd at 2.75 Å [cuboctahedron]"}, "shortest_distances_of_other_pairs_Å": {"Rh–Rh": 3.89}, "lowest_mixture_of_other_formulas": [{"formula": "Pd", "share_of_atoms": 0.75}, {"formula": "Rh", "share_of_atoms": 0.25}], "energy_above_that_mixture_meV_per_atom": 83}, "notes_on_the_results": {"notes": ["Another structure of this formula, one from the Materials Project in space group I4/mmm, lies 25 meV per atom below the crystal. That structure has a formation energy of 0.058 eV per atom and 14.8 Å³ per atom, and is listed with 4 atoms in its primitive cell. On its own mesh of k-points, that structure's gap is zero in r²SCAN.", "The relaxed crystal is itself among the listed phases, one built by analogy with a form of RhPt₃."]}, "run_times": {"relaxation_and_ground_state": ["The learned potential PET-MAD, first guess at the structure, which DFT may not use (4 atoms): 15 s on 4 vCPUs (AMD EPYC).", "r²SCAN single point, 13 runs: from 5 s (4 atoms, 9×9×9 k-mesh, light settings) to 45 s (8 atoms, 432 k-points, spin-polarised, light settings) on 4 vCPUs (Intel Xeon), summing to 3.5 min.", "r²SCAN single point, 2 runs (spin-polarised): 11 s (16 atoms, 256 k-points, light settings) and 24 s (8 atoms, 1,728 k-points) on 16 vCPUs.", "r²SCAN relaxation (4 atoms, 686 k-points, spin-polarised, 5 steps): 11 s on 4 vCPUs (Intel Xeon).", "r²SCAN relaxation, 2 runs (spin-polarised, 5 steps): 15 s (4 atoms, 3,456 k-points) and 35 s (8 atoms, 300 k-points) on 16 vCPUs (Intel Xeon).", "r²SCAN single point (4 atoms, 9×9×9 k-mesh, spin-polarised, light settings): 39 s on 4 vCPUs (Intel Xeon).", "r²SCAN single point with band energies (4 atoms, 3,456 k-points, bands at 140 k-points, spin-polarised): 21 s on 4 vCPUs (Intel Xeon).", "Together these used 42 vCPU-minutes."]}}